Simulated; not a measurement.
{"formula": "C17H12BrFN2O2", "space_group": "P-1", "property": "electric field gradients and quadrupole couplings", "method": {"name": "r²SCAN+rVV10", "program": "dft", "known_error": "In our tests on 74 crystals, 83 quadrupole couplings of various elements lay typically 10% from the measured ones, and within 25% four times in five, though small ones can be far off."}, "notes": ["The gradients are for atoms at rest. Vzz is the tensor's principal value of largest size. A coupling is the size of eQVzz/h, for the isotope's tabulated quadrupole moment Q (Stone, IAEA, INDC(NDS)-0833, 2021). A site's number counts its element's sites in the structure's order.", "Our tests had no ²H, and no ¹⁴N in a molecule. Where water or a CH₃, NH₃ or NH₄ group turns, a measured coupling is an average, and can be far smaller.", "The remaining notes are on the crystal's structure and ground state.", "In a crystal of molecules, the gap in r²SCAN+rVV10 was typically 35 to 45% narrower than by G₀W₀ in our tests."], "caution": "Some of these results are doubtful; see the notes after them.", "values": {"sites": {"C1": {"Vzz_1e21_V_per_m2": 2.41, "asymmetry": 0.53}, "C2": {"Vzz_1e21_V_per_m2": 2.95, "asymmetry": 0.82}, "C3": {"Vzz_1e21_V_per_m2": 2.95, "asymmetry": 0.03}, "C4": {"Vzz_1e21_V_per_m2": 2.67, "asymmetry": 0.23}, "C5": {"Vzz_1e21_V_per_m2": 2.79, "asymmetry": 0.12}, "C6": {"Vzz_1e21_V_per_m2": 3.55, "asymmetry": 0.38}, "C7": {"Vzz_1e21_V_per_m2": 2.35, "asymmetry": 0.23}, "C8": {"Vzz_1e21_V_per_m2": -2.15, "asymmetry": 0.55}, "C9": {"Vzz_1e21_V_per_m2": -4.56, "asymmetry": 0.7}, "C10": {"Vzz_1e21_V_per_m2": 2.23, "asymmetry": 0.52}, "C11": {"Vzz_1e21_V_per_m2": 2.54, "asymmetry": 0.19}, "C12": {"Vzz_1e21_V_per_m2": -3.47, "asymmetry": 0.67}, "C13": {"Vzz_1e21_V_per_m2": 2.56, "asymmetry": 0.2}, "C14": {"Vzz_1e21_V_per_m2": 2.93, "asymmetry": 0.06}, "C15": {"Vzz_1e21_V_per_m2": 2.44, "asymmetry": 0.24}, "C16": {"Vzz_1e21_V_per_m2": 3.3, "asymmetry": 0.09}, "C17": {"Vzz_1e21_V_per_m2": 2.22, "asymmetry": 0.42}, "H1": {"Vzz_1e21_V_per_m2": 2.87, "asymmetry": 0.06, "isotope": "2H", "quadrupole_coupling_size_MHz": 0.198, "highest_NQR_line_MHz": 0.152}, "H2": {"Vzz_1e21_V_per_m2": 2.88, "asymmetry": 0.06, "isotope": "2H", "quadrupole_coupling_size_MHz": 0.199, "highest_NQR_line_MHz": 0.152}, "H3": {"Vzz_1e21_V_per_m2": 2.84, "asymmetry": 0.09, "isotope": "2H", "quadrupole_coupling_size_MHz": 0.196, "highest_NQR_line_MHz": 0.151}, "H4": {"Vzz_1e21_V_per_m2": 2.89, "asymmetry": 0.07, "isotope": "2H", "quadrupole_coupling_size_MHz": 0.2, "highest_NQR_line_MHz": 0.153}, "H5": {"Vzz_1e21_V_per_m2": 2.82, "asymmetry": 0.06, "isotope": "2H", "quadrupole_coupling_size_MHz": 0.195, "highest_NQR_line_MHz": 0.149}, "H6": {"Vzz_1e21_V_per_m2": 2.7, "asymmetry": 0.07, "isotope": "2H", "quadrupole_coupling_size_MHz": 0.187, "highest_NQR_line_MHz": 0.143}, "H7": {"Vzz_1e21_V_per_m2": 2.83, "asymmetry": 0.05, "isotope": "2H", "quadrupole_coupling_size_MHz": 0.196, "highest_NQR_line_MHz": 0.15}, "H8": {"Vzz_1e21_V_per_m2": 2.69, "asymmetry": 0.06, "isotope": "2H", "quadrupole_coupling_size_MHz": 0.186, "highest_NQR_line_MHz": 0.142}, "H9": {"Vzz_1e21_V_per_m2": 2.9, "asymmetry": 0.08, "isotope": "2H", "quadrupole_coupling_size_MHz": 0.201, "highest_NQR_line_MHz": 0.155}, "H10": {"Vzz_1e21_V_per_m2": 2.91, "asymmetry": 0.07, "isotope": "2H", "quadrupole_coupling_size_MHz": 0.201, "highest_NQR_line_MHz": 0.155}, "H11": {"Vzz_1e21_V_per_m2": 2.87, "asymmetry": 0.05, "isotope": "2H", "quadrupole_coupling_size_MHz": 0.199, "highest_NQR_line_MHz": 0.151}, "H12": {"Vzz_1e21_V_per_m2": 2.96, "asymmetry": 0.2, "isotope": "2H", "quadrupole_coupling_size_MHz": 0.205, "highest_NQR_line_MHz": 0.164}, "O1": {"Vzz_1e21_V_per_m2": -14.1, "asymmetry": 0.2, "isotope": "17O", "quadrupole_coupling_size_MHz": 8.76, "highest_NQR_line_MHz": 2.61}, "O2": {"Vzz_1e21_V_per_m2": -12.7, "asymmetry": 0.66, "isotope": "17O", "quadrupole_coupling_size_MHz": 7.84, "highest_NQR_line_MHz": 2.19}, "N1": {"Vzz_1e21_V_per_m2": -7.12, "asymmetry": 0.17, "isotope": "14N", "quadrupole_coupling_size_MHz": 3.52, "highest_NQR_line_MHz": 2.78}, "N2": {"Vzz_1e21_V_per_m2": -7.49, "asymmetry": 0.33, "isotope": "14N", "quadrupole_coupling_size_MHz": 3.7, "highest_NQR_line_MHz": 3.08}, "Br": {"Vzz_1e21_V_per_m2": 73.1, "asymmetry": 0.08, "Vzz_axis": "towards a neighbouring C", "isotope": "79Br", "quadrupole_coupling_size_MHz": 546, "highest_NQR_line_MHz": 273}, "F": {"Vzz_1e21_V_per_m2": 27.2, "asymmetry": 0.21}}}, "structure": {"cell": {"a": 4.788, "b": 11.176, "c": 14.373, "alpha": 81.59, "beta": 81.38, "gamma": 75.04}, "sites": [["C", "2i", 0.0316, 0.1026, 0.1886], ["C", "2i", 0.0459, 0.2145, 0.3934], ["C", "2i", 0.0183, 0.2229, 0.1436], ["C", "2i", 0.1311, 0.7331, 0.935], ["C", "2i", 0.1076, 0.9738, 0.8459], ["C", "2i", 0.1923, 0.0577, 0.2743], ["C", "2i", 0.1695, 0.3406, 0.7311], ["C", "2i", 0.1773, 0.7699, 0.5231], ["C", "2i", 0.1817, 0.4504, 0.7626], ["C", "2i", 0.191, 0.9418, 0.5869], ["C", "2i", 0.2288, 0.672, 0.4728], ["C", "2i", 0.2637, 0.8121, 0.9689], ["C", "2i", 0.255, 0.932, 0.9252], ["C", "2i", 0.3609, 0.2978, 0.654], ["C", "2i", 0.3789, 0.519, 0.72], ["C", "2i", 0.4324, 0.5245, 0.3572], ["C", "2i", 0.4357, 0.6354, 0.3921], ["H", "2i", 0.0085, 0.2915, 0.7665], ["H", "2i", 0.139, 0.64, 0.9703], ["H", "2i", 0.0875, 0.6096, 0.4998], ["H", "2i", 0.1005, 0.0672, 0.811], ["H", "2i", 0.1282, 0.2825, 0.1698], ["H", "2i", 0.2428, 0.9562, 0.288], ["H", "2i", 0.2785, 0.4709, 0.3909], ["H", "2i", 0.3948, 0.0879, 0.2648], ["H", "2i", 0.3445, 0.2128, 0.6304], ["H", "2i", 0.3585, 0.993, 0.9522], ["H", "2i", 0.3856, 0.604, 0.7464], ["H", "2i", 0.4736, 0.8908, 0.4685], ["O", "2i", 0.2161, 0.278, 0.3594], ["O", "2i", 0.2607, 0.0348, 0.6022], ["N", "2i", 0.0244, 0.108, 0.3589], ["N", "2i", 0.3041, 0.8701, 0.5149], ["Br", "2i", 0.4552, 0.7553, 0.0796], ["F", "2i", -0.006, 0.4912, 0.8374]], "relaxed_in": "r²SCAN+rVV10", "starting_structure": "a measured one from the Crystallography Open Database"}, "ground_state": {"method": "r²SCAN+rVV10", "program": "dft", "energy_above_hull_meV_per_atom": 270, "magnetic_order": "none"}, "notes_on_the_results": {"notes": ["By Löwdin's projections, Br's p orbital along the axis of Vzz holds 1.21 electrons, and the two across it 1.94 each on average. These counts move charge from anions to cations, so they compare only between sites with like neighbours, and to about 0.03 electron. In our tests such counts followed large changes of a gradient, but not always those of about 10%.", "Where the asymmetry is near 1, Vzz's sign and axis say little.", "The remaining notes are on the crystal's structure and ground state.", "Its volume ends 6% smaller and its cell's a ends 7% shorter than in the measured structure from which it began. The calculation leaves out thermal and zero-point expansion."]}, "run_times": {"this_property": ["r²SCAN+rVV10 single point with electric field gradients (70 atoms, 64 k-points): 37 s on 16 vCPUs (AMD EPYC).", "r²SCAN+rVV10 single point (70 atoms, 64 k-points): 70 s on 16 vCPUs (AMD EPYC).", "Together these used 29 vCPU-minutes."]}}